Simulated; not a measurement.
{"formula": "GaP", "space_group": "F-43m", "property": "pair of antisites", "of": {"defect": "Ga and P on each other's sites", "charge": 0}, "method": {"name": "r²SCAN supercell, relaxed in a fixed cell", "program": "dft", "known_error": "It wasn't checked against measurement; in seven tests a larger cell changed it by up to 0.34 eV, and may change it by more where the two atoms aren't neighbours or leave their sites."}, "notes": ["Two nearby atoms of unlike elements, from among Ga and P, were exchanged in a supercell of 64 atoms that repeats every 10.9 Å, and all atoms were relaxed in the fixed cell.", "Only the neutral defect was calculated, though in a crystal with a gap a charged one may cost less.", "The remaining notes are on the crystal's structure and ground state.", "The gap in r²SCAN is typically 20 to 30% too narrow, by our tests."], "caution": "Some of these results are doubtful; see the notes after them.", "structure": {"cell": {"a": 5.451}, "sites": [["Ga", "4a", 0, 0, 0], ["P", "4c", 0.25, 0.25, 0.25]], "relaxed_in": "r²SCAN", "starting_structure": "a measured one from the Crystallography Open Database"}, "values": {"energy_to_exchange_two_nearby_atoms_eV": 3.09}, "ground_state": {"method": "r²SCAN", "program": "dft", "energy_above_hull_meV_per_atom": 0, "magnetic_order": "none"}, "notes_on_the_results": {"notes": ["The pair is Ga–P (2.36 Å), whose exchange takes 3.09 eV.", "The mean distance to the atoms that were nearest to each site goes from 2.36 to 2.28 Å with P on Ga's site and from 2.36 to 2.36 Å with Ga on P's site.", "The crystal's gap in r²SCAN is 1.84 eV, and the swap leaves 2.0 electrons in it, about 0.3 eV above the valence band. Its empty levels lie down to about 0.2 eV under the conduction band, and further filled levels lie up to about 0.1 eV above the valence band.", "A learned potential (PET-OMat) gave DFT its first guess, and found no other low minimum by pushing the atoms around this pair, leaving aside any in which it goes back. The relaxation kept any symmetry that the pair has, which may be all that stops its atoms from going back."]}, "run_times": {"this_property": ["The learned potential PET-OMat, relaxations of a supercell with an antisite pair (64 atoms, 1 defect position): 30 s on 16 vCPUs (AMD EPYC).", "r²SCAN relaxation in a fixed cell, 2 runs (64 atoms, 4 k-points): 39 s (3 steps) and 45 s (4 steps) on 16 vCPUs (AMD EPYC).", "r²SCAN single point, 3 runs (64 atoms): from 56 s to 89 s (both of those: 4 k-points, spin-polarised) on 16 vCPUs, summing to 3.5 min.", "r²SCAN single point, 2 runs (2 atoms): 1 s (864 k-points) and 1 s (128 k-points) on 4 vCPUs (AMD EPYC).", "Together these used 87 vCPU-minutes.", "Its runs, timed or not, include those on the perfect crystal."]}}